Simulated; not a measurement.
{"formula": "Ni21Al2B6", "space_group": "Fm-3m", "property": "magnetic moments under pressure", "method": {"name": "r²SCAN, from cells of slightly less and more volume with the shape and atoms relaxed, at 0 K", "program": "dft", "known_error": "In our tests of r²SCAN on three strongly magnetic metals, the net moment's fall with pressure was within 12% of the measured one in two of them, but three times too small in YFe₂, and in 29 crystals whose d ln m/d ln V was 1 or more, another meta-GGA found no magnetic order in half, and typically differed by a factor of two in the rest."}, "notes": ["The remaining notes are on the crystal's structure and ground state.", "r²SCAN can give a metal moments that are too large, or that the real one lacks, and can choose the wrong order."], "values": {"log_moment_slope_with_log_volume": 3.25, "hydrostatic_bulk_modulus_GPa": 241}, "structure": {"cell": {"a": 10.359}, "sites": [["Ni", "4a", 0, 0, 0], ["Ni", "32f", 0.3826, 0.3826, 0.3826], ["Ni", "48h", 0, 0.169, 0.169], ["Al", "8c", 0.25, 0.25, 0.25], ["B", "24e", 0.2733, 0, 0]], "relaxed_in": "r²SCAN", "starting_structure": "a calculated one from the Materials Project"}, "ground_state": {"method": "r²SCAN", "program": "dft", "energy_above_hull_meV_per_atom": 0, "magnetic_order": "ferromagnetic"}, "notes_on_the_results": {"notes": ["With 2% less and more volume (steps of 0.02 in ln V), and the shape and atoms relaxed, in the same magnetic order, the pressure changes by +5.04 and −4.60 GPa, which is a bulk modulus of 241 GPa.", "The integral of the spin density's size, which is 0.08 μB per atom, changes by −6.54% when squeezed and by +6.47% when stretched, so d ln m/d ln V is 3.25. The net moment changes by −0.107 and +0.101 μB per formula unit."]}, "run_times": {"this_property": ["r²SCAN relaxation in a fixed cell, 3 runs (29 atoms, 7×7×7 k-mesh, spin-polarised, 3 steps): 36 to 55 s each on 16 vCPUs (Intel Xeon), summing to 2.4 min."]}}